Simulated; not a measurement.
{"formula": "Ba2Pd3Ge5", "space_group": "Ibam", "property": "plasma frequency and Fermi velocity", "method": {"name": "r²SCAN", "program": "The DFT code and BoltzTraP2 26.3.1", "known_error": "In our tests on 28 metals, its plasma frequencies missed the measured ones by 13% in the median and were mostly too high, most of all in the magnets Fe and FeSn, at 1.7 and 2.6 times the measured."}, "notes": ["BoltzTraP2 interpolated the bands from 1718 irreducible k-points. The sums over the Fermi surface are at 300 K, without spin–orbit coupling. The plasma frequency is Drude's, unscreened. All electrons are taken to have one mean free path λ, which isn't calculated. Correlations that make electrons heavier are left out."], "values": {"plasma_frequency_eV": 3.13, "rms_fermi_velocity_1e5_m_per_s": 4.28, "resistivity_times_mean_free_path_1e-16_ohm_m2": 23.2, "lowest_plasma_frequency_eV": 2.66, "highest_plasma_frequency_eV": 3.34, "resistivity_times_mean_free_path_along_best_axis_1e-16_ohm_m2": 20.3, "resistivity_times_mean_free_path_along_worst_axis_1e-16_ohm_m2": 31.6}, "structure": {"cell": {"a": 10.538, "b": 12.731, "c": 6.34}, "sites": [["Ba", "8j", 0.2411, 0.3726, 0], ["Pd", "4a", 0, 0, 0.25], ["Pd", "8j", 0.1143, 0.6312, 0], ["Ge", "4b", 0.5, 0, 0.25], ["Ge", "8g", 0, 0.2419, 0.25], ["Ge", "8j", 0.1345, 0.1159, 0]], "relaxed_in": "r²SCAN", "starting_structure": "a calculated one from the Alexandria database"}, "ground_state": {"method": "r²SCAN", "program": "dft", "energy_above_hull_meV_per_atom": 26, "magnetic_order": "none"}, "notes_on_the_results": {"notes": ["The plasma frequency is 3.34 eV along b, 3.33 along c and 2.66 along a, with a root mean square of 3.13. On their own k-mesh, these sums have 0.44 states per eV and atom at the Fermi level.", "The resistivity times λ is 20.3 × 10⁻¹⁶ Ω m² along c, 20.6 along b and 31.6 along a, with a harmonic mean of 23.2."]}, "run_times": {"this_property": ["r²SCAN single point with band energies, 10 runs (20 atoms, 96 k-points): from 12 s (bands at 38 k-points) to 2.9 min (bands at 320 k-points) on 16 vCPUs, summing to 12 min.", "BoltzTraP2, band interpolation and Boltzmann transport, 5 runs (20 atoms, 8 bands): from 3 s (38 irreducible k-points) to 17 s (1,718 irreducible k-points) on 4 vCPUs (Intel Xeon), summing to 32 s.", "Together these used 3.3 vCPU-hours."]}}